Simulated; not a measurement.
{"formula": "HgZnTe2", "space_group": "P-4m2", "property": "point defect", "of": {"defect": "Al on Zn's site"}, "method": {"name": "HSE06 supercell at one k-point, with the atoms held where r²SCAN+rVV10 left them after a search in PBEsol, and corrected for its size", "program": "VASP 6.6.1, with our DFT code for the band gap and the permittivities, and pydefect 0.10.1 for the correction"}, "notes": ["Charges from +1 to −1 were calculated, in a supercell of 48 atoms whose images lie 11.8 Å apart. There, at one mean-value k-point, away from Γ, VASP relaxed ten defect structures with PBEsol, and then, with r²SCAN+rVV10, the best at each charge that the defect held. A relaxation stops, often at its first step in the second functional, once it is predicted to gain under 4 meV more in the first or 8 meV in the second, and that gain is counted. One that runs out of steps may have up to 50 meV left. The size correction (after Kumagai and Oba) uses a static permittivity of 14.2 to 17.1 by axis. Across a direct gap of only 0.54 eV that permittivity may be too large, and so the correction too small.", "Only the nearest neighbours are listed, so longer bonds may be left out.", "A shallow level's depth isn't the hybrid's own, since the model takes its mass and permittivity from the study in r²SCAN.", "The remaining notes are on the crystal's structure and ground state.", "The ground state's two gaps alone don't show whether spin–orbit coupling has inverted the bands.", "Without spin–orbit coupling, a narrow gap in r²SCAN+rVV10 of a compound of Sb, Te, Hg or Tl can be too wide as well as too narrow.", "With spin–orbit coupling a gap in r²SCAN+rVV10 is usually too narrow, unless the bands are inverted, so it needn't be nearer the real one than the gap without."], "caution": "Some of these results are doubtful; see the notes after them.", "structure": {"cell": {"a": 4.439, "c": 6.341}, "sites": [["Hg", "1a", 0, 0, 0], ["Zn", "1c", 0.5, 0.5, 0.5], ["Te", "2g", 0, 0.5, 0.2717]], "relaxed_in": "r²SCAN+rVV10", "starting_structure": "a calculated one from the Materials Project"}, "values": {"host_band_gap_eV": 0.97, "stable_charges": [1, 0], "transition_levels": [{"charges": "+1/0", "above_valence_band_eV": 0.97, "below_conduction_band_eV": 0.0, "kind": "shallow donor"}]}, "ground_state": {"method": "r²SCAN+rVV10", "program": "our DFT code", "energy_above_hull_meV_per_atom": 11, "magnetic_order": "none"}, "notes_on_the_results": {"notes": ["VASP then ran HSE06 on two of the defect's structures and on the perfect cell, with the atoms held. Those are the states that were stable in r²SCAN or might become so, and the hybrid hasn't tested any other charge. The valence-band top is the perfect cell's highest level, moved by r²SCAN's step from its k-point to the true top, and the gap of 1.0 eV is HSE06's by our DFT code. These values leave out spin–orbit coupling, which narrows the ground state's gap by 0.25 eV.", "As the Fermi level rises through the gap, the defect's charge goes from +1 to 0. (+1/0) is shallow: no deeper state of its electron was found, and a hydrogen-like model with a calculated band mass of 0.075 free-electron masses binds it by under 0.01 eV. No negative state was found to be stable in the gap.", "Counting from the valence-band top, the study from r²SCAN+rVV10's energies, in the same gap, has (+1/0) shallow, under 0.01 eV from the conduction-band bottom by a hydrogen-like model.", "At a charge of +1, it has 4 Te at 2.66 Å, where Zn had 4 Te at 2.65 Å.", "In HSE06 some of the charge is in a band at a charge of 0, so that state is left out.", "At a charge of −1 the extra electrons spread widely from each of the search's usual starting structures that settled in PBEsol, whose conduction band lies too low. So three distorted starting structures were relaxed again at a k-point where that band lies 0.43 eV higher. The lowest structure that kept those electrons localised was relaxed in r²SCAN+rVV10 at the usual k-point, and kept them there too.", "These further numbers aren't settled. A state at a charge of 0 isn't counted, since some of the charge is in a band. If it is counted, then by HSE06's own states, at +1 and 0, (+1/0) lies 0.81 eV inside the conduction band. The energy of so spread an electron depends on the cell. At its one k-point, the perfect crystal's lowest empty level lies 1.06 eV above the conduction-band bottom, and the electron gains up to 0.09 eV by exchange with itself.", "The remaining notes are on the crystal's structure and ground state.", "Another structure of this formula, one built by analogy in space group I-42d, lies 8 meV per atom below the crystal."], "on_the_method": {"known_error": "Twenty donors' levels were 0.13 eV from measured ones on average, but the eight deeper than 0.1 eV were 0.3 off and the worst 1.2."}}, "run_times": {"this_property": ["Our DFT code, r²SCAN single point, 2 runs (4 atoms): 7 s (72 k-points) and 8 s (294 k-points) on 4 vCPUs (AMD EPYC).", "Our DFT code, r²SCAN single point with band energies, 2 runs (4 atoms, 245 k-points): 7 s (bands at 3 k-points) and 15 s (bands at 100 k-points) on 4 vCPUs (AMD EPYC).", "Our DFT code, HSE06 single point (4 atoms, 108 k-points): 26 s on 16 vCPUs (Intel Xeon).", "Our DFT code, r²SCAN single point with band energies (4 atoms, 245 k-points, bands at 4 k-points): 8 s on 4 vCPUs (Intel Xeon).", "Our DFT code, r²SCAN DFPT Γ-point phonons, permittivity and Born charges with their ground state (4 atoms, 294 k-points, further k-points of its own for the field's response): 88 s on 16 vCPUs (Intel Xeon).", "pydefect, finite-size charge corrections, 11 runs: 2 to 5 s each on 4 vCPUs, summing to 35 s.", "Its runs, timed or not, include those on the perfect crystal, and the semilocal search for the defect's structures."]}}